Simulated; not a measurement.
{"formula": "RbNdTe2", "space_group": "R-3m", "property": "Seebeck coefficient against doping and temperature", "of": {"carriers": "electrons"}, "method": {"name": "Boltzmann equation at a constant relaxation time, on HSE06's bands without spin–orbit coupling, as our own script fitted them to its levels and r²SCAN's", "program": "Our DFT code and BoltzTraP2 26.3.1", "known_error": "In our only tests with gaps over 1 eV in r²SCAN, on three oxides and TiCoSb, whose gaps reach 2.2 eV, it fell short of all 14 measured coefficients, typically by a third. Those tests were with spin–orbit coupling. Our checks add no k-points between the lines that a note describes, so a value can occasionally be off by several times what they show, above all where many bands cross near an edge, as in a supercell."}, "notes": ["Each mass is that of one parabolic band with as many electrons and the same conductivity or Seebeck coefficient.", "The values without an axis are for grains of all orientations side by side.", "While one sign of carrier conducts, the coefficient depends on how the relaxation time changes with energy, and not on its length. The second set of values has scattering in proportion to the density of states, which in doped crystals missed measurements by more, nearly always falling short, and sometimes had the wrong sign.", "The highest power factor is sought among the dopings of 10¹⁷ to 10²¹ per cm³ that give the coefficient the carriers' own sign, and leave the Fermi level within 0.5 eV of the gap.", "Doping only moves the Fermi level in the static crystal's bands, which is crude at 10²¹ per cm³. Phonon drag and polarons are left out, and whether the crystal can be so doped or so heated isn't calculated.", "The remaining notes are on the crystal's structure and ground state.", "Nd is calculated as trivalent, with its 4f electrons held in the core, so their moment and levels are left out. Its PAW file is pslibrary's, regenerated with an added f projector that was set by agreement with VASP.", "The gap in r²SCAN+rVV10 is typically 20 to 30% too narrow, by our tests.", "With spin–orbit coupling a gap in r²SCAN+rVV10 is usually too narrow, so it needn't be nearer the real one than the gap without.", "The ground state's values with spin–orbit coupling are our DFT code's without it, plus the changes that VASP finds in r²SCAN, since our DFT code can't add it with our PAW files that hold 4f electrons in the core."], "caution": "Some of these results are doubtful; see the notes after them.", "structure": {"cell": {"a": 4.608, "c": 25.35}, "sites": [["Rb", "3a", 0, 0, 0], ["Nd", "3b", 0, 0, 0.5], ["Te", "6c", 0, 0, 0.2361]], "relaxed_in": "r²SCAN+rVV10", "starting_structure": "a measured one from the Crystallography Open Database"}, "values": {"net_doping_per_cm3": [1e+18, 1e+19, 1e+20, 1e+21], "seebeck_coefficient_microvolt_per_K": {"300 K": [-524, -327, -147, -42], "600 K": [-617, -420, -228, -82], "900 K": [-673, -475, -281, -114]}, "seebeck_coefficient_with_scattering_by_density_of_states_microvolt_per_K": {"300 K": [-476, -280, -107, -16], "600 K": [-563, -366, -177, -41], "900 K": [-616, -418, -225, -69]}, "seebeck_coefficient_by_axis_microvolt_per_K": {"a": {"300 K": [-525, -328, -148, -46], "600 K": [-620, -423, -232, -87], "900 K": [-679, -481, -287, -121]}, "c": {"300 K": [-520, -323, -143, -27], "600 K": [-605, -407, -214, -52], "900 K": [-649, -451, -255, -74]}}, "conductivity_over_relaxation_time_1e18_per_ohm_m_s": {"300 K": [0.059, 0.59, 5.7, 49], "600 K": [0.056, 0.55, 5.5, 48], "900 K": [0.052, 0.52, 5.1, 46]}, "conductivity_over_relaxation_time_by_axis_1e18_per_ohm_m_s": {"a": {"300 K": [0.069, 0.69, 6.8, 61], "600 K": [0.066, 0.66, 6.5, 60], "900 K": [0.063, 0.63, 6.3, 59]}, "c": {"300 K": [0.039, 0.39, 3.7, 26], "600 K": [0.035, 0.35, 3.3, 23], "900 K": [0.03, 0.3, 2.9, 21]}}, "undoped_seebeck_coefficient_microvolt_per_K": {"900 K": -164}, "undoped_seebeck_coefficient_with_scattering_by_density_of_states_microvolt_per_K": {"900 K": -50}, "undoped_seebeck_coefficient_by_axis_microvolt_per_K": {"a": {"900 K": -68}, "c": {"900 K": -799}}, "undoped_conductivity_over_relaxation_time_1e18_per_ohm_m_s": {"900 K": 8.3e-05}, "undoped_conductivity_over_relaxation_time_by_axis_1e18_per_ohm_m_s": {"a": {"900 K": 0.00011}, "c": {"900 K": 3.3e-05}}, "undoped_carriers_of_each_sign_per_cm3": {"900 K": 890000000000000.0}, "fermi_level_above_the_conduction_band_bottom_eV": {"300 K": [-0.09, -0.03, 0.05, 0.26], "600 K": [-0.24, -0.12, 0.01, 0.24], "900 K": [-0.41, -0.23, -0.04, 0.22]}, "conductivity_mass_in_electron_masses": {"300 K": [0.48, 0.48, 0.49, 0.57], "600 K": [0.51, 0.51, 0.52, 0.59], "900 K": [0.54, 0.54, 0.55, 0.61]}, "seebeck_mass_in_electron_masses": {"300 K": [1.3, 1.3, 1.3, 1.4], "600 K": [1.3, 1.3, 1.3, 1.4], "900 K": [1.3, 1.3, 1.4, 1.4]}, "highest_power_factor_over_relaxation_time_1e10_W_per_m_K2_s": {"300 K": 13, "600 K": 35, "900 K": 62}, "doping_at_that_power_factor_per_cm3": {"300 K": 1e+20, "600 K": 4e+20, "900 K": 7e+20}, "seebeck_coefficient_at_that_power_factor_microvolt_per_K": {"300 K": -132, "600 K": -133, "900 K": -140}, "gap_of_these_bands_eV": 1.91}, "ground_state": {"method": "r²SCAN+rVV10", "program": "our DFT code", "energy_above_hull_meV_per_atom": 0, "magnetic_order_without_4f_moments": "none"}, "notes_on_the_results": {"notes": ["The bands are r²SCAN's, corrected by a fit to HSE06's own levels at 56 k-points. Near the edges the fit misses a point that is left out of it by about 1 meV, on average.", "The bands have a gap of 1.91 eV, against a gap of 1.57 eV in r²SCAN. The 4f electrons of Nd are held in the core. That leaves out their moments, which would scatter the carriers, and their levels, which may lie in the gap and trap them.", "Within 0.3 eV of their bottom, the conduction bands have minima at the zone-boundary point k = (0, 0.5, 1) (3 valleys). Here k is in the reciprocal axes of the conventional cell. Valleys with a barrier of under 15 meV between them count as one. Where two bands cross, the interpolation can make the crossing look like a valley.", "These bands leave out spin–orbit coupling, which our DFT code can't give with the PAW files that we made to hold 4f in the core. It would change the coefficient wherever it splits or moves a band's edge. In VASP's r²SCAN, the bands have a gap of 1.28 eV with it, and a gap of 1.57 eV without.", "The sums count the calculated bands' states within 1.2 eV of the band edges, with BoltzTraP2's limit on the Fermi function's argument (fd._FD_XMAX) set to 60. For the second set, our script finds the mean squared velocity at each energy in bins of 0.005 meV, on up to eight randomly shifted k-meshes.", "BoltzTraP2 interpolated the bands from 467 k-points that symmetry leaves distinct, and misses further points near the edges by about 1 meV. The crystal's lattice planes lie up to 8.5 Å apart, so each k-point near a band edge was put on a line of 16 across the zone, at right angles to those planes. As a check, the sums were repeated with lines of half as many, and with a Fourier series that is smoother from one line to the next, each time with other random shifts. That changes the given tables of Seebeck coefficients and conductivities by 2% or less, with a coefficient's size taken as at least 86 μV/K and at most 500.", "The undoped values hang on the gap, and the coefficient above all on the assumption that electrons and holes have the same relaxation time. At 900 K they hold only for a perfect crystal, since a real one's defects can outnumber so few carriers. At 300 and 600 K so few carriers cross the gap that they aren't given.", "The remaining notes are on the crystal's structure and ground state.", "The ground state's band edges weren't searched for again with spin–orbit coupling, so its gap with that may be too wide."]}, "run_times": {"this_property": ["Our DFT code, r²SCAN single point, 2 runs (4 atoms): 4 s (64 k-points) and 10 s (256 k-points) on 4 vCPUs (Intel Xeon).", "Our DFT code, r²SCAN single point with band energies, 2 runs (4 atoms, 64 k-points): 4 s (bands at 14 k-points) and 9 s (bands at 48 k-points) on 4 vCPUs (Intel Xeon).", "Our DFT code, r²SCAN single point with band energies, 2 runs (4 atoms, 64 k-points): 32 s (bands at 136 k-points) and 36 s (bands at 137 k-points) on 16 vCPUs (Intel Xeon).", "Our DFT code, r²SCAN single point with band energies, 5 runs (4 atoms, 64 k-points): from 7 s (bands at 15 k-points) to 18 s (bands at 35 k-points) on 4 vCPUs (Intel Xeon), summing to 64 s.", "Gaussian-process model of a hybrid's correction to the bands, 3 runs: 1 to 2 s each on 4 vCPUs (AMD EPYC), summing to 5 s.", "Our DFT code, HSE06 single point with band energies, 2 runs (4 atoms, 32 k-points, light settings): 43 s (bands at 20 k-points) and 1.8 min (bands at 28 k-points) on 16 vCPUs.", "BoltzTraP2, band interpolation and Boltzmann transport, 3 runs (4 atoms, 6 bands): from 16 s (363 irreducible k-points) to 19 s (467 irreducible k-points) on 4 vCPUs (AMD EPYC), summing to 53 s.", "BoltzTraP2, band interpolation and search for valleys (4 atoms, 6 bands, 200 irreducible k-points): 4 s on 4 vCPUs (AMD EPYC).", "Together these used 69 vCPU-minutes."]}}